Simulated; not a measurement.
{"formula": "MgZr2In3", "space_group": "Cmmm", "property": "optical response and colour of a metal", "method": {"name": "r²SCAN", "program": "dft", "known_error": "In our tests on 21 metals, its reflectance near 633 nm missed the measured one by 4 percentage points in the median, but by 19 to 28 in copper, TiN and AuAl₂, and in an earlier test by 38 in VN."}, "notes": ["The spectrum is that of independent particles, without local fields or spin–orbit coupling. The free electrons' damping isn't calculated, but taken as 0.1 eV. The transitions between bands are smeared by 0.1 eV, and their lifetimes, which would smooth peaks and dips, are left out.", "A reflectance is a flat surface's at normal incidence, and the colour is that of its mirror reflection in daylight. They and ε are means over polarisations. The film is free-standing and has that mean ε, and the sunlight is AM1.5G. The sphere is far smaller than the wavelength, and a value for a range is a mean over photon energy. The dip is the lowest clear local minimum from 390 to 750 nm, and its place is only rough.", "The lowest plasmon is taken as the first energy at which ε₁ rises through zero with an ε₂ under 2, or under 5 if that zero is sharp. The strongest peak of energy loss can lie far higher. Over 8 eV ε₁ often grazes zero, so the plasmon can be many eV wide, and another zero could have counted. Its energy hasn't been tested against measurement."], "structure": {"cell": {"a": 4.235, "b": 13.769, "c": 4.479}, "sites": [["Mg", "2a", 0, 0, 0], ["Zr", "4j", 0, 0.161, 0.5], ["In", "2c", 0.5, 0, 0.5], ["In", "4i", 0, 0.3293, 0]], "relaxed_in": "r²SCAN", "starting_structure": "a calculated one from the Alexandria database"}, "values": {"unscreened_plasma_energy_of_free_electrons_eV": 4.16, "least_unscreened_plasma_energy_over_polarisations_eV": 3.58, "polarisation_of_plasmon_and_onset": "along a", "lowest_plasmon_eV": 13.56, "interband_onset_eV": null, "reflectance_percent": {"450 nm": 53, "550 nm": 50, "633 nm": 49, "650 nm": 49}, "permittivity_at_633_nm": {"ε1": 7.1, "ε2": 19}, "dip_in_reflectance": {"wavelength_nm": 620, "reflectance_percent": 48}, "interband_ε2": {"0.5 eV": 28, "0.75 eV": 21, "1 eV": 21, "1.25 eV": 23, "1.5 eV": 20, "2 eV": 19, "3 eV": 17, "5 eV": 9.9}, "colour_CIELAB": {"L*": 76, "a*": -1, "b*": -3, "C*": 3}, "sunlight_absorbed_by_an_opaque_piece_percent": 47, "daylight_through_a_10_nm_film_percent": 21, "width_of_hyperbolic_range_eV": 0.0, "absorption_of_a_small_sphere_in_water_um2_per_um3": {"400 to 700 nm": 12, "700 to 1350 nm": 5.6}, "mean_interband_ε2_from_800_to_2500_nm": 22}, "ground_state": {"method": "r²SCAN", "program": "dft", "energy_above_hull_meV_per_atom": 0, "magnetic_order": "none"}, "notes_on_the_results": {"notes": ["The free electrons' plasma energy is 4.16 eV (4.9 along a, 3.9 along b and 3.6 along c). The plasmon is given for light polarised along a, where the crystal conducts best. That polarisation's ε₁ first rises through zero at 1.52 eV, but with an ε₂ of 20 that is too damped to count as a plasmon. The lowest zero that is sharp, or has little loss, is the plasmon at 13.56 eV.", "For light polarised along a, the ε₂ of the transitions between bands is already over 1 at 0.3 eV, the lowest energy that is looked at, so no onset is given. A clear window, in which it stays under 1 just above the plasmon, is looked for only where the plasmon lies under 5 eV.", "At 633 nm, depending on the polarisation, it reflects 47% along a, 52% along b and 47% along c, a contrast of 5 points.", "The absorption of a small sphere of it in water has no strong, clear peak between 0.5 and 5 eV, but rises to 55 μm² per μm³ by 5 eV. The sphere's plasmon needs ε₁ near −3.5 and a small ε₂.", "From 0.63 eV to 1.52 eV, ε₁ is negative for one polarisation and positive for another, and that is the widest of several such stretches. But to count as hyperbolic it has to be larger in size than ε₂ in both, and no such range is 0.05 eV wide. Within that stretch it comes nearest at 0.84 eV, where ε is −13 + 23i along a, −6.9 + 22i along b and 13 + 23i along c."]}, "run_times": {"this_property": ["r²SCAN single point with independent-particle optics (6 atoms, 480 k-points, 48 empty bands, k·p interpolation between the k-points): 8.1 min on 4 vCPUs (AMD EPYC)."]}}